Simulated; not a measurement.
{"formula": "CaInF3", "space_group": "R3m", "property": "dielectric response", "method": {"name": "r²SCAN perturbation theory, at 0 K", "program": "dft", "known_error": "In our tests against measurements, in r²SCAN, electronic permittivities of main-group and closed-shell compounds were typically 4% too high (65 crystals), and static ones under 20 were 4% off (85, mostly measured at room temperature)."}, "notes": ["The indices and the reflectance, at normal incidence, hold well below the gap and above the vibrations, and the polarisability is by Clausius and Mossotti's relation. A single permittivity is a mean over directions, and the single index and the reflectance follow from the mean electronic permittivity. The principal indices are listed lowest first, and the birefringence is their spread.", "Tensors have x along a and y in the plane of a and b, and a Born tensor is that of the atom at its site's listed position, with a row for each direction of the field.", "The listed frequencies are harmonic, at Γ and transverse, with each degenerate set given once. Stability away from Γ wasn't calculated.", "The static permittivity is for a cell that keeps its shape, so it leaves out any part from a piezoelectric strain.", "The remaining notes are on the crystal's structure and ground state.", "The gap of a halide in r²SCAN is typically 25 to 35% too narrow, by our tests."], "structure": {"cell": {"a": 6.429, "c": 7.362}, "sites": [["Ca", "3a", 0, 0, 0], ["In", "3a", 0, 0, 0.4591], ["F", "9b", 0.188, 0.812, 0.8898]], "relaxed_in": "r²SCAN", "starting_structure": "a calculated one from the Alexandria database"}, "values": {"static_permittivity": 10.7, "electronic_permittivity": 3.07, "ionic_permittivity": 7.64, "refractive_index": 1.75, "principal_refractive_indices": [1.747, 1.747, 1.766], "birefringence": 0.019, "reflectance_below_the_gap": 0.075, "electronic_polarisability_Å3_per_formula_unit": 8.57, "static_permittivity_tensor": [[10.8, 0, 0], [0, 10.8, 0], [0, 0, 10.5]], "electronic_permittivity_tensor": [[3.05, 0, 0], [0, 3.05, 0], [0, 0, 3.12]], "born_charges_e": [{"site": "Ca", "mean": 2.56, "tensor": [[2.57, 0, 0], [0, 2.57, 0], [0, 0, 2.53]]}, {"site": "In", "mean": 1.75, "tensor": [[1.58, 0, 0], [0, 1.58, 0], [0, 0, 2.1]]}, {"site": "F", "mean": -1.44, "tensor": [[-1.5, 0.21, -0.28], [0.21, -1.26, 0.16], [-0.23, 0.13, -1.54]]}], "infrared_active_frequencies_cm-1": [100, 166, 171, 192, 203, 362, 370], "permittivity_that_each_adds": [1.73, 0.21, 1.87, 0.95, 2.15, 0.63, 0.11], "other_optical_frequencies_cm-1": [124], "highest_polar_longitudinal_frequency_cm-1": 437}, "ground_state": {"method": "r²SCAN", "program": "dft", "energy_above_hull_meV_per_atom": 104, "magnetic_order": "none"}, "notes_on_the_results": {"notes": ["Of the 7.64 that the ions add to the mean permittivity, 2.15 comes from the vibration at 203 cm⁻¹ (kinetic energy 68% F and 30% Ca), 1.87 from that at 171 cm⁻¹ (64% F and 36% Ca) and 1.73 from that at 100 cm⁻¹ (43% In, 39% F and 18% Ca). The polar vibrations' mean frequency, weighted by what each adds and taken over inverse squares, is 153 cm⁻¹.", "The lowest optical vibration's kinetic energy is 43% In, 39% F and 18% Ca, and the highest one's 82% F and 18% Ca."]}, "run_times": {"this_property": ["r²SCAN DFPT Γ-point phonons, permittivity and Born charges with their ground state (5 atoms, 108 k-points, further k-points of its own for the field's response): 50 s on 4 vCPUs (Intel Xeon)."]}}